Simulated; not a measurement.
{"formula": "PtZn", "space_group": "P4/mmm", "property": "electric field gradients and quadrupole couplings", "method": {"name": "r²SCAN", "program": "dft", "known_error": "These runs use's own PAW data, which differ from the ground state's."}, "notes": ["The gradients are for atoms at rest. Vzz is the tensor's principal value of largest size. A coupling is the size of eQVzz/h, for the isotope's tabulated quadrupole moment Q (Stone, IAEA, INDC(NDS)-0833, 2021).", "Spin–orbit coupling is left out, which can move the gradients at and beside Pt. In our tests it moved some heavy elements' by next to nothing, and Bi's in Bi₂Se₃ by over half.", "We haven't compared a gradient at Pt with measurement, so the known error doesn't cover it.", "The remaining notes are on the crystal's structure and ground state.", "A real form can lie above another if it is made at high pressure or temperature. DFT can also misrank two forms, as r²SCAN puts rutile above anatase, and hcp Co above bcc."], "caution": "Some of these results are doubtful; see the notes after them.", "values": {"sites": {"Pt": {"Vzz_1e21_V_per_m2": -9.74, "asymmetry": 0.0, "Vzz_axis": "along c (towards a neighbouring Pt)"}, "Zn": {"Vzz_1e21_V_per_m2": 0.88, "asymmetry": 0.0, "isotope": "67Zn", "quadrupole_coupling_size_MHz": 2.6, "highest_NQR_line_MHz": 0.781}}}, "structure": {"cell": {"a": 3.128, "c": 2.893}, "sites": [["Pt", "1a", 0, 0, 0], ["Zn", "1d", 0.5, 0.5, 0.5]], "relaxed_in": "r²SCAN", "starting_structure": "a calculated one from the Open Quantum Materials Database"}, "ground_state": {"method": "r²SCAN", "program": "dft", "energy_above_hull_meV_per_atom": 40, "magnetic_order": "none"}, "notes_on_the_results": {"notes": ["By Löwdin's projections in the DFT code, Pt's d orbitals hold 9.35 electrons, and dxy + dx²−y² − (dxz + dyz)/2 − dz² is +0.05, with z along the axis of Vzz. These counts move charge from anions to cations, so they compare only between sites with like neighbours, and to about 0.03 electron. A positive imbalance makes Vzz more positive, but uneven p orbitals, which aren't counted, often outweigh it.", "The gradient at Pt is what is left of large parts that cancel.", "At Zn, a coarser mesh of k-points may change the gradient by up to a quarter, or by 0.04 × 10²¹ V/m² where it is small.", "The remaining notes are on the crystal's structure and ground state.", "The crystal's relaxation began in space group Pmma with 4 atoms in the primitive cell, and ended within 0.03 Å of the higher symmetry of space group P4/mmm.", "The crystal lies 40 meV per atom above another structure of this formula, one from the Materials Project in space group P4/mmm too, with much the same sites."]}, "run_times": {"this_property": ["r²SCAN single point with electric field gradients (2 atoms, 33,750 k-points): 46 s on 4 vCPUs (Intel Xeon).", "r²SCAN single point with electric field gradients on a coarser k-mesh as a check (2 atoms, 13,718 k-points): 11 s on 4 vCPUs (Intel Xeon).", "r²SCAN single point (2 atoms, 7,200 k-points): 17 s on 4 vCPUs (Intel Xeon).", "Together these used 4.9 vCPU-minutes."]}}